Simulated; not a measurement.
{"formula": "RbPbMnCl5", "space_group": "C2/c", "property": "altermagnetism and spin splitting", "method": {"name": "r²SCAN+U+rVV10 (U = 1.7 eV on Mn)", "program": "dft", "known_error": "Its classing of a given order agreed with a second analysis for all 137 antiferromagnets in our tests, so it is as sure as the calculated order and structure."}, "notes": ["These values belong to the calculated collinear order, which may well not be the real one, and another order would have others.", "The values leave out spin–orbit coupling.", "The remaining notes are on the crystal's structure and ground state.", "In our tests on five chlorides and bromides, the gap in r²SCAN with a U was up to 1.5 eV too narrow.", "With spin–orbit coupling a gap in r²SCAN+U+rVV10 is usually too narrow, so it needn't be nearer the real one than the gap without.", "r²SCAN+U+rVV10 can choose the wrong magnetic order, or give one to a crystal that really has none."], "structure": {"cell": {"a": 9.021, "b": 12.526, "c": 9.805, "beta": 112.68}, "sites": [["Rb", "4e", 0, 0.3559, 0.25], ["Pb", "4a", 0, 0, 0], ["Mn", "4e", 0, 0.6846, 0.25], ["Cl", "4e", 0, 0.1038, 0.25], ["Cl", "8f", 0.125, 0.2085, 0.6263], ["Cl", "8f", 0.1712, 0.4276, 0.9443]], "relaxed_in": "r²SCAN+U+rVV10 (U = 1.7 eV on Mn)", "starting_structure": "a calculated one from the Alexandria database"}, "values": {"is_altermagnet": false, "largest_spin_moment_within_a_sphere_μB": 4.34}, "ground_state": {"method": "r²SCAN+U+rVV10", "program": "dft", "energy_above_hull_meV_per_atom": 86, "magnetic_order": "antiferromagnetic"}, "notes_on_the_results": {"notes": ["In the calculated order, spins are opposed in all of the Mn–Mn pairs at 5.48 Å and in all at 6.74 Å. The real crystal's pattern can be another.", "It isn't an altermagnet, since an inversion takes one spin's atoms to the other's, which makes the two spins' bands the same at every k-point. None of the orders that were searched is one."]}}